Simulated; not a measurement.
{"formula": "Ni2Cu3Zn3", "space_group": "P-62m", "property": "plasma frequency and Fermi velocity", "method": {"name": "r²SCAN", "program": "The DFT code and BoltzTraP2 26.3.1", "known_error": "In our tests on 28 metals, its plasma frequencies missed the measured ones by 13% in the median and were mostly too high, most of all in the magnets Fe and FeSn, at 1.7 and 2.6 times the measured."}, "notes": ["BoltzTraP2 interpolated the bands from 182 irreducible k-points. The sums over the Fermi surface are at 300 K, without spin–orbit coupling. The plasma frequency is Drude's, unscreened. All electrons are taken to have one mean free path λ, which isn't calculated. Correlations that make electrons heavier are left out."], "caution": "The crystal's structure or ground state is in some doubt; see the notes after the results.", "structure": {"cell": {"a": 6.568, "c": 2.597}, "sites": [["Ni", "2c", "1/3", "2/3", 0], ["Cu", "3f", 0.2337, 0, 0], ["Zn", "3g", 0.6107, 0, 0.5]], "relaxed_in": "r²SCAN", "starting_structure": "a calculated one from the Alexandria database"}, "values": {"plasma_frequency_eV": 5.99, "rms_fermi_velocity_1e5_m_per_s": 7.11, "resistivity_times_mean_free_path_1e-16_ohm_m2": 10.5, "lowest_plasma_frequency_eV": 5.83, "highest_plasma_frequency_eV": 6.07, "resistivity_times_mean_free_path_along_best_axis_1e-16_ohm_m2": 9.4, "resistivity_times_mean_free_path_along_worst_axis_1e-16_ohm_m2": 11.1}, "ground_state": {"method": "r²SCAN", "program": "dft", "energy_above_hull_meV_per_atom": 100, "magnetic_order": "none"}, "notes_on_the_results": {"notes": ["The plasma frequency is 6.07 eV in the ab plane and 5.83 along c, with a root mean square of 5.99. On their own k-mesh, these sums have 0.33 states per eV and atom at the Fermi level.", "The resistivity times λ is 11.1 × 10⁻¹⁶ Ω m² in the ab plane and 9.40 along c, with a harmonic mean of 10.5.", "The remaining notes are on the crystal's structure and ground state.", "Another structure of this formula, one from Alexandria in space group Pmmm, lies 76 meV per atom below the crystal."]}, "run_times": {"this_property": ["r²SCAN single point with band energies, 2 runs (8 atoms, 540 k-points): 24 s (bands at 80 k-points) and 32 s (bands at 182 k-points) on 4 vCPUs (Intel Xeon).", "r²SCAN single point with band energies (8 atoms, 540 k-points, bands at 320 k-points): 15 s on 16 vCPUs (Intel Xeon).", "BoltzTraP2, band interpolation and Boltzmann transport, 2 runs (8 atoms, 6 bands): 11 s (182 irreducible k-points) and 14 s (80 irreducible k-points) on 4 vCPUs (Intel Xeon).", "Together these used 9.4 vCPU-minutes."]}}